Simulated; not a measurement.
{"formula": "Sr8BiSb5", "space_group": "I-4", "property": "electric field gradients and quadrupole couplings", "method": {"name": "r²SCAN+rVV10", "program": "dft", "known_error": "In our tests on 74 crystals, 83 quadrupole couplings of various elements lay typically 10% from the measured ones, and within 25% four times in five, though small ones can be far off."}, "notes": ["The gradients are for atoms at rest. Vzz is the tensor's principal value of largest size. A coupling is the size of eQVzz/h, for the isotope's tabulated quadrupole moment Q (Stone, IAEA, INDC(NDS)-0833, 2021, and for Bi arXiv:2503.19488). A site's number counts its element's sites in the structure's order. The gradients are calculated with harder PAW data than usual, which can change the gradients at elements other than Bi by about a tenth.", "Spin–orbit coupling is left out, which can move the gradients at and beside Bi and Sb. In our tests it moved some heavy elements' by next to nothing, and Bi's in Bi₂Se₃ by over half."], "caution": "The crystal's structure or ground state is in some doubt; see the notes after the results.", "values": {"sites": {"Sr1": {"Vzz_1e21_V_per_m2": -1.84, "asymmetry": 0.19, "isotope": "87Sr", "quadrupole_coupling_size_MHz": 13.6, "highest_NQR_line_MHz": 2.26}, "Sr2": {"Vzz_1e21_V_per_m2": -2.15, "asymmetry": 0.41, "isotope": "87Sr", "quadrupole_coupling_size_MHz": 15.8, "highest_NQR_line_MHz": 2.6}, "Bi": {"Vzz_1e21_V_per_m2": 10.8, "asymmetry": 0.0, "Vzz_axis": "along c", "isotope": "209Bi", "quadrupole_coupling_size_MHz": 111, "highest_NQR_line_MHz": 18.4}, "Sb1": {"Vzz_1e21_V_per_m2": 4.84, "asymmetry": 0.0, "isotope": "121Sb", "quadrupole_coupling_size_MHz": 63.6, "highest_NQR_line_MHz": 19.1}, "Sb2": {"Vzz_1e21_V_per_m2": 5.93, "asymmetry": 0.5, "isotope": "121Sb", "quadrupole_coupling_size_MHz": 77.9, "highest_NQR_line_MHz": 22.4}}}, "structure": {"cell": {"a": 9.979, "c": 9.954}, "sites": [["Sr", "8g", 0.0734, 0.1788, 0.3049], ["Sr", "8g", 0.0739, 0.3266, 0.9483], ["Bi", "2a", 0, 0, 0], ["Sb", "2c", 0, 0.5, 0.25], ["Sb", "8g", 0.1263, 0.2503, 0.6268]], "relaxed_in": "r²SCAN+rVV10", "starting_structure": "a calculated one from the Alexandria database"}, "ground_state": {"method": "r²SCAN+rVV10", "program": "dft", "energy_above_hull_meV_per_atom": 29, "magnetic_order": "none"}, "notes_on_the_results": {"notes": ["By Löwdin's projections, Bi's p orbital along the axis of Vzz holds 1.26 electrons, and the two across it 1.28 each on average. These counts move charge from anions to cations, so they compare only between sites with like neighbours, and to about 0.03 electron. In our tests an imbalance of under 0.2 electron followed the gradient poorly.", "At Sr1, Sr2, Sb1 and Sb2, a coarser mesh of k-points may change the gradient by up to a quarter, or by 0.04 × 10²¹ V/m² where it is small.", "The remaining notes are on the crystal's structure and ground state.", "The ground state's Fermi level lies about 0.6 eV below a gap of about 1.6 eV, with 2 holes between them for every 14 atoms.", "Spin–orbit coupling takes the ground state's density of states at the Fermi level from 0.81 to 0.50 per eV per atom. So large a change may come from a sharp peak, and is then unreliable."]}, "run_times": {"this_property": ["r²SCAN+rVV10 single point with electric field gradients, 2 runs (14 atoms, 800 eV cutoff): 68 s (192 k-points) and 1.7 min (500 k-points) on 16 vCPUs (AMD EPYC).", "r²SCAN+rVV10 single point (14 atoms, 192 k-points): 39 s on 16 vCPUs (AMD EPYC).", "Together these used 55 vCPU-minutes."]}}